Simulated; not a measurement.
{"film": "amorphous InGaZnO₄ of low density (5.53 g/cm³)", "defect": "an oxygen vacancy", "method": "Plane-wave PAW DFT in VASP 6.6.1, with the potentials In_d, Ga_d_GW, Zn, O and H, at 450 eV, in a periodic amorphous cell of about 72 metal atoms, made self-consistent at the one k-point (¼, ¼, ¼). Each run begins with a rough one in PBEsol, which in a charged cell gives a BRMIX warning, as it starts from neutral atoms. Every run is a single point at a structure that r²SCAN relaxed in our DFT code, in a cell that a learned potential had quenched. A defect's structure is a minimum from a search about one site. It needn't be the lowest there, nor its charge the stable one. The cell has one defect for about 100 O, and a uniform background cancels any charge. Its O are matched to the perfect film's by the least movement, which also names any vacant site, and a distance from the defect is from the nearest of that site and its H. The O K edge is the absorption of X-rays by one O's 1s electron, in the dipole approximation, as the mean of three polarisations. The cell is made self-consistent, without spin, with a whole 1s electron or half of one taken from that O and from the cell, in the meta-GGA r²SCAN or LAK. With that density held, the empty levels are found at four special k-points. A line's energy is its level, plus the cost in total energy of the whole hole in the same functional, plus one constant for each method, which puts crystalline ZnO's highest peak at 537.6 eV, the median of seven published spectra, which span 1.1 eV. Lines are Gaussians, 1 eV wide at half height, and there are no vibrations or excitations of a second electron. Everything is for 528 to 548 eV. The edge is where the cross-section first reaches 0.25 Mb, the mean energy is weighted by it, and a peak is a maximum that stands out by 3% of the highest. An initial-state shift is the depth of r²SCAN's 1s level with no hole, less the mean in the perfect cell. For that, the levels of the half of the atoms that lie furthest from the defect are aligned with the perfect cell's. The O is the hydroxyl's, or at a vacancy the one within 4 Å whose level the vacancy changes most, up or down. It's compared with the O at the same site of the perfect film. A film's spectrum would be the mean over all its O. The initial-state shifts aren't corrected for the charged defect's periodic images or background. In, Ga and Zn count as bonded to O within 2.65, 2.35 and 2.5 Å, and to H within 2.45, 2.2 and 2.25, and H to O within 1.3.", "film's_making": "The film is modelled by 8 cubic, periodic and stoichiometric cells of 168 atoms, with no surface and no hydrogen of their own. A learned potential cooled each from a melt, at 10 K/ps from 1,900 to 700 K, in a swollen box that it then released, which left it less dense, with wider voids. r²SCAN relaxed the cells to zero pressure, though a cube keeps a shear stress of about 1 GPa, and aged them: it put a vacancy (neutral, and +2) or a proton at each O, or a hydride beside each metal atom, relaxed, undid that and relaxed again, and kept any form that was over 0.04 eV lower with no O–O or metal–metal bond. A wider search can still find lower ones. A sputtered or ALD film isn't made so, and its structure may differ.", "known_errors": "At three sites in r²SCAN with a whole hole, a 3×3×3 mesh in place of the four k-points changed the cross-section by 1% on average, and moved the edge and peaks by at most 0.1 eV, though a faint peak can come or go. No larger cell was tried, and no second code has repeated a spectrum.", "lab_check": "Six measured peaks of crystalline β-Ga₂O₃, In₂O₃ and Mg(OH)₂ were compared with our nearest ones. On the scale that we had fixed beforehand, from the highest peaks of ZnO and MgO, r²SCAN's with a whole hole were 1.0 eV off on average, or 30% of the peaks' spacing, which misses our bar of 15%. That matched different peaks of MgO, so after seeing the spectra we set the scale here on ZnO alone. On it the miss is 0.5 eV (15%) with a whole hole in either functional, which is no fresh test. Half a hole does as well on the oxides, but gives no separate first peak in the hydroxide. The heights weren't checked, and we found no measured spectrum of a film like these or of a defect.", "series": "O K edges: oxygen vacancies in amorphous InGaZnO₄ of low density (5.53 g/cm³)", "cell": {"name": "cell 2, site 81", "atoms_with_no_defect": "In24 Ga24 Zn24 O96", "side_Å": 12.94, "film's_density_g/cm³": 5.53}, "charge": "+2", "metals_about_the_vacant_site_in_the_perfect_film": "In2Ga", "atoms_within_4_Å_of_the_defect_or_described_below,_by_their_numbers_in_this_cell,_xyz_in_Å": "the vacant site: 0.00 0.00 0.00; In 15: -1.75 -1.58 0.16; O 129: 1.55 -0.08 1.94; In 6: -0.36 1.14 -2.20; O 136: -1.48 2.07 -0.73; O 91: 1.58 -2.18 -0.42; O 123: -2.47 -0.11 1.35; Ga 35: 1.22 1.75 1.99; O 93: -0.90 -2.41 -1.51; Ga 39: 0.83 -2.05 -2.10; Zn 62: -1.36 0.15 2.82; O 86: 1.46 2.06 -1.98; O 77: -0.59 1.98 2.48; O 122: 0.74 -0.53 -3.10; In 3: 2.94 -1.19 0.78; O 151: -2.26 0.17 -2.49; O 163: 1.53 3.01 0.71; O 94: -1.05 -3.18 1.37; Zn 67: 0.71 -3.70 0.34; In 14: -1.82 3.18 1.08; Ga 41: -3.21 1.79 -1.39", "about_this_form": ["A wider search in r²SCAN has since found a lower form at this site and charge."], "O": "atom 123", "is": "the most changed O within 4 Å", "neighbours_(and_how_many_O_each_metal_has)": "Zn at 1.86 Å (3 O), In at 2.03 Å (4 O), In at 2.19 Å (6 O)", "from_the_defect_Å": 2.82, "in_the_perfect_film": "Zn at 1.87 Å (4 O), In at 2.06 Å (5 O), In at 2.13 Å (6 O)", "moved_from_there_Å": 0.33, "initial-state_shift_in_r²SCAN_eV": 0.59, "of_which_the_change_from_the_perfect_film_eV": 0.59, "absorption_in_the_perfect_film": {"cross-section_in_Mb_at_every_0.5_eV_from_528_eV": {"r²SCAN, whole hole": "0.00 0.00 0.00 0.00 0.00 0.02 0.08 0.20 0.46 0.81 0.95 0.94 0.92 0.86 0.68 0.53 0.53 0.62 0.71 0.74 0.70 0.64 0.62 0.62 0.60 0.57 0.51 0.43 0.35 0.31 0.32 0.32 0.30 0.31 0.33 0.33 0.33 0.34 0.34 0.34 0.36", "r²SCAN, half a hole": "0.00 0.00 0.00 0.00 0.01 0.04 0.11 0.25 0.48 0.71 0.85 0.90 1.00 0.99 0.83 0.68 0.67 0.75 0.82 0.85 0.79 0.76 0.79 0.82 0.80 0.75 0.67 0.55 0.43 0.40 0.40 0.37 0.37 0.38 0.38 0.37 0.37 0.37 0.37 0.38 0.40", "LAK, whole hole": "0.00 0.00 0.00 0.00 0.01 0.03 0.09 0.22 0.51 0.83 0.93 0.91 0.89 0.82 0.66 0.53 0.53 0.62 0.69 0.70 0.66 0.61 0.60 0.60 0.58 0.54 0.49 0.41 0.35 0.31 0.31 0.30 0.29 0.31 0.33 0.33 0.33 0.34 0.34 0.34 0.36"}, "peaks_in_eV_(and_Mb)": {"r²SCAN, whole hole": "533.1 (0.96), 537.4 (0.74)", "r²SCAN, half a hole": "534.2 (1.02), 537.4 (0.85), 539.4 (0.82)", "LAK, whole hole": "533.0 (0.93), 537.3 (0.71)"}, "edge_eV": {"r²SCAN, whole hole": 531.63, "r²SCAN, half a hole": 531.49, "LAK, whole hole": 531.57}, "mean_energy_eV": {"r²SCAN, whole hole": 538.26, "r²SCAN, half a hole": 538.46, "LAK, whole hole": 538.22}}, "absorption_with_the_defect": {"cross-section_in_Mb_at_every_0.5_eV_from_528_eV": {"r²SCAN, whole hole": "0.00 0.00 0.00 0.00 0.05 0.26 0.40 0.28 0.34 0.60 0.77 0.80 0.85 0.91 0.87 0.76 0.68 0.64 0.62 0.61 0.57 0.53 0.49 0.48 0.47 0.46 0.44 0.37 0.32 0.32 0.33 0.38 0.43 0.41 0.38 0.37 0.39 0.40 0.39 0.38 0.38", "r²SCAN, half a hole": "0.00 0.00 0.00 0.00 0.05 0.24 0.40 0.42 0.49 0.63 0.69 0.71 0.83 1.00 1.06 0.95 0.83 0.80 0.84 0.79 0.72 0.65 0.63 0.62 0.60 0.59 0.52 0.44 0.40 0.37 0.40 0.45 0.46 0.44 0.44 0.45 0.46 0.44 0.42 0.42 0.44", "LAK, whole hole": "0.00 0.00 0.00 0.01 0.11 0.35 0.34 0.23 0.39 0.65 0.77 0.78 0.84 0.89 0.85 0.75 0.67 0.59 0.57 0.59 0.55 0.50 0.47 0.47 0.46 0.44 0.41 0.36 0.31 0.30 0.32 0.37 0.41 0.39 0.37 0.38 0.39 0.40 0.38 0.37 0.39"}, "peaks_in_eV_(and_Mb)": {"r²SCAN, whole hole": "530.9 (0.41), 534.6 (0.91), 544.1 (0.43)", "r²SCAN, half a hole": "534.9 (1.06), 537.0 (0.84), 543.8 (0.47)", "LAK, whole hole": "530.7 (0.40), 534.5 (0.89), 544.1 (0.41)"}, "edge_eV": {"r²SCAN, whole hole": 530.48, "r²SCAN, half a hole": 530.53, "LAK, whole hole": 530.29}, "mean_energy_eV": {"r²SCAN, whole hole": 538.27, "r²SCAN, half a hole": 538.36, "LAK, whole hole": 538.2}}, "change_from_the_perfect_film_eV": {"edge": {"r²SCAN, whole hole": -1.15, "r²SCAN, half a hole": -0.96, "LAK, whole hole": -1.27}, "mean energy": {"r²SCAN, whole hole": 0.01, "r²SCAN, half a hole": -0.1, "LAK, whole hole": -0.02}}, "run_times": ["r²SCAN ground state, with core levels and field gradients, in VASP, 2 runs (167 to 168 atoms): 702 to 1,280 s each on 16 vCPUs (Intel Xeon).", "r²SCAN single point with a core hole, and its absorption at that density, in VASP, 2 runs (167 to 168 atoms): 1,883 to 1,946 s each on 16 vCPUs (AMD EPYC, Intel Xeon).", "r²SCAN single point with half a core hole, and its absorption at that density, in VASP, 2 runs (167 to 168 atoms): 1,589 to 2,709 s each on 16 vCPUs (Intel Xeon).", "LAK single point with a core hole, and its absorption at that density, in VASP, 2 runs (167 to 168 atoms): 2,615 to 2,789 s each on 16 vCPUs (AMD EPYC).", "LAK ground state, with core levels and field gradients, in VASP, 2 runs (167 to 168 atoms): 743 to 763 s each on 16 vCPUs (Intel Xeon)."]}